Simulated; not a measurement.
{"material": "C2/c Ta₂O₅(100) on P4₂/mnm MoO₂(101)", "what": "A dielectric film's permittivity, and the inverse capacitance of its ideal interface, calculated in r²SCAN+rVV10", "check_against_measurements": "The interface capacitance from this method failed its check against measurements, so it is only an ideal, abrupt interface's and shouldn't be taken for a real device's. On six measured capacitors it did worse than guessing, being about 60 m²/F too low for two of amorphous Al₂O₃, for which sapphire stood in, and from 7 too low to 9 too high for the others. The permittivities were far better than guessing, but also missed the bars that were set beforehand: the static one through a few crystals with soft modes, and the electronic one narrowly.", "cell": {"method": "Both lattices are from r²SCAN+rVV10 in VASP, and the electrode is strained to fit the film. This is the pair's smallest fit, whose faces needn't be those that would grow. The learned potential PET-MAD, with D3's dispersion, relaxed 32 placings and chose the endings and how the two lie. r²SCAN+rVV10 in our DFT code then relaxed the stack to 0.01 eV/Å, within any symmetry that it nearly had, and with the electrode's last 3 Å held where that potential left it. The DFT runs have no spin. It wasn't searched for unstable modes, and nothing tests whether the two would react.", "film": {"bulk_lattice_lengths_A": [12.798, 4.838, 5.511], "atoms": 56, "thickness_between_outer_atoms_A": 23.8, "plane_at_the_interface_before_relaxing": "2 O"}, "electrode": {"bulk_lattice_lengths_A": [4.912, 4.912, 2.706], "atoms": 30, "thickness_between_outer_atoms_A": 11.1, "plane_at_the_interface_before_relaxing": "2 O", "strain_in_the_plane": "−1.5% and −1.7%"}, "shortest_distance_across": "2.07 Å, from the electrode's Mo to the film's O"}, "warnings": ["This is the B form of Ta₂O₅, which is made under pressure, and not the form of usual films."], "definitions": "The permittivity is along the film's normal. For a film of thickness t, 1/C per area is t/(ε ε₀) plus this one interface's inverse capacitance, and a capacitor's other interface adds its own. t counts from where the film would begin if all its atoms had the density of its middle, and each Å by which that plane is moved into the film adds 11.29/ε m²/F. A negative value only means that the film acts thinner than t. The added oxide thickness is the same quantity in Å of SiO₂. The electrode's imperfect screening is included. A small part of that, the Fermi level's rise within its bands, was worked out from its levels outside the program. Here t counts from 0.56 Å above the electrode's highest atom. Our DFT code's own output counts t from the input's dielectric_boundary, midway between the two sides, and lacks that small part, so it prints another value.", "with_relaxed_ions": {"method": "r²SCAN+rVV10, on 6×5 k-points with 0.15 eV of Gaussian smearing. A charged sheet over the film draws in 3×10¹² electrons per cm², and the values come from a straight line through the potential's change in the film. The ions relax in its field, at 0 K, with the film free along its normal and in shear but clamped in its plane. Constant forces cancel those that the first relaxation left.", "program": "Our DFT code (PAW, 500 eV)", "known_error": "The permittivity was a median of 4% from measurements at room temperature, on 39 crystals, but four of the five measured above 30 came out 18 to 110% too high. The inverse capacitance failed its check, and in trials on about 40 stacks a thicker film, a tighter relaxation or an electrode's finer k-mesh moved it by up to 0.8 m²/F, but for one that then fell into another structure.", "warnings": ["Some of these results are doubtful; see the notes after them."], "errors_from_the_lines_bend_and_any_leak_alone": {"permittivity": 3.0, "inverse_capacitance_m2_per_F": 0.6}, "static_permittivity": 28.1, "inverse_interface_capacitance_m2_per_F": 0.9, "added_oxide_thickness_A": 0.3, "notes_on_the_results": {"warnings": ["The gate stack's results may be inaccurate because the permittivity varies by 12.2% near the middle of the film. Use a thicker film of one material."]}}, "with_frozen_ions": {"method": "r²SCAN+rVV10, on 6×5 k-points with 0.15 eV of Gaussian smearing. A charged sheet over the film draws in 3×10¹² electrons per cm², and the values come from a straight line through the potential's change in the film. The ions are frozen.", "program": "Our DFT code (PAW, 500 eV)", "known_error": "The permittivity was 5% too high on average, against 36 measured crystals. This inverse capacitance wasn't compared with measurements. A k-mesh twice as fine moved it by up to 0.3 m²/F on ten electrodes. VASP repeated it within 0.5 on five of the six stacks that had a value in both codes.", "errors_from_the_lines_bend_and_any_leak_alone": {"permittivity": 0.05, "inverse_capacitance_m2_per_F": 0.3}, "electronic_permittivity": 5.12, "inverse_interface_capacitance_m2_per_F": 1.8, "added_oxide_thickness_A": 0.6}, "bulk_crystal": {"method": "The dielectric response of the film's bulk crystal in r²SCAN+rVV10, along the film's normal, at 0 K and in a fixed cell", "program": "our DFT code", "known_error": "Against measurements, the electronic value was 5% too high on average (41 crystals). The static one was a median of 5% off (43), but up to 60% too high where a mode is soft, and over three times too high in rutile.", "pressure_at_this_lattice_GPa": 0.1, "static_permittivity": 28.0, "electronic_permittivity": 5.12}, "structure": {"about": "As relaxed above. The first 56 atoms are the film's.", "cell_in_the_plane_A": [[4.838, 0.0], [0.0, 5.511]], "symbols": "O O Ta Ta O O O O O O Ta Ta O O O O Ta Ta O O O O O O Ta Ta O O O O Ta Ta O O O O O O Ta Ta O O O O Ta Ta O O O O O O Ta Ta O O O O Mo Mo O O O O Mo Mo O O O O Mo Mo O O O O Mo Mo O O O O Mo Mo O O", "positions_A": "2.57 3.50 41.92; 2.27 0.74 41.92; 3.49 1.99 41.12; 1.34 4.74 41.12; 4.70 0.48 41.08; 0.14 3.23 41.08; 1.94 4.84 39.33; 2.90 2.08 39.33; 0.28 1.20 37.98; 4.56 3.96 37.98; 1.23 5.18 37.60; 3.61 2.42 37.60; 2.07 3.39 36.78; 2.77 0.63 36.78; 0.35 5.08 35.67; 4.49 2.32 35.67; 1.19 3.28 34.86; 3.65 0.52 34.86; 2.14 1.75 34.48; 2.70 4.51 34.48; 4.37 0.89 33.13; 0.47 3.65 33.13; 2.70 2.79 31.78; 2.14 0.03 31.78; 3.65 1.26 31.40; 1.19 4.02 31.40; 4.49 4.97 30.58; 0.35 2.22 30.58; 2.77 1.15 29.47; 2.07 3.91 29.47; 3.61 4.86 28.66; 1.23 2.11 28.66; 4.56 3.34 28.28; 0.28 0.58 28.28; 1.95 2.48 26.93; 2.89 5.23 26.93; 0.28 4.37 25.57; 4.56 1.61 25.57; 1.23 2.84 25.19; 3.61 0.09 25.19; 2.07 1.04 24.38; 2.77 3.80 24.38; 0.35 2.74 23.27; 4.49 -0.02 23.27; 1.19 0.94 22.45; 3.65 3.69 22.45; 2.14 4.92 22.07; 2.70 2.17 22.07; 4.37 4.06 20.72; 0.47 1.30 20.72; 2.69 0.43 19.37; 2.15 3.19 19.37; 3.65 4.42 18.99; 1.19 1.67 18.99; 4.53 2.64 18.16; 0.31 5.40 18.16; 0.09 3.89 6.00; 4.74 1.14 6.00; 3.78 2.67 6.78; 1.06 5.43 6.78; 2.32 1.40 7.28; 2.52 4.16 7.28; 0.12 5.04 8.39; 4.72 2.29 8.39; 3.57 3.81 8.98; 1.27 1.05 8.98; 2.15 2.69 9.76; 2.68 5.45 9.76; 0.29 1.07 10.78; 4.55 3.83 10.78; 3.64 5.48 11.58; 1.19 2.72 11.58; 2.19 4.28 12.14; 2.64 1.52 12.14; 0.23 2.60 13.27; 4.61 5.35 13.27; 3.65 1.51 14.11; 1.18 4.26 14.11; 2.23 0.32 14.65; 2.61 3.08 14.65; 0.20 3.79 15.74; 4.64 1.03 15.74; 3.58 2.62 16.31; 1.25 5.38 16.31; 2.09 1.55 17.06; 2.75 4.31 17.06"}, "run_times": ["structure search with the learned potential PET-MAD and D3 (86 atoms): 189 s on 16 vCPUs (Intel Xeon).", "r²SCAN+rVV10 relaxation of the stack in our DFT code (86 atoms): 442 s on 16 vCPUs (AMD EPYC).", "r²SCAN+rVV10 gating of the stack with frozen ions in our DFT code (86 atoms): 398 s on 16 vCPUs (AMD EPYC).", "r²SCAN+rVV10 gating of the stack with relaxed ions in our DFT code (86 atoms): 2,620 s on 16 vCPUs (AMD EPYC).", "r²SCAN+rVV10 dielectric response of the bulk crystal in our DFT code (14 atoms): 169 s on 16 vCPUs (AMD EPYC)."]}